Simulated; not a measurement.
{"formula": "Cu2O", "space_group": "Imma", "property": "Bader charges", "method": {"name": "r²SCAN, with Bader's analysis of the density", "program": "our DFT code", "known_error": "In our tests on over 100 crystals, our DFT code's and VASP's mean charges of an element differed by 0.01 e in the median, and by about 0.3 e at most, in perchlorates, where our DFT code's match a calculation with all the electrons."}, "notes": ["A Bader charge is not an oxidation state: in a salt it's usually smaller, and in an alloy it also counts how the atoms share the space.", "Our own script averages the atoms' charges, and gives any maximum of the density on a bond between two like atoms of a non-metal or metalloid to those atoms.", "Electrons between the atoms, as in an electride, count as an atom's unless the density has a maximum there.", "The remaining notes are on the crystal's structure and ground state.", "r²SCAN binds monovalent Cu in oxides too weakly against divalent Cu and the metal, by about 0.1 eV for each Cu atom in our test against measurement. So it makes Cu₂O unstable against CuO and Cu, though the real one is stable.", "r²SCAN puts Cu's and Ag's filled d levels too high, so such a compound's gap is typically 0.8 to 1.5 eV too narrow, and can close."], "caution": "The crystal's structure or ground state is in some doubt; see the notes after the results.", "structure": {"cell": {"a": 6.645, "b": 7.445, "c": 3.163}, "sites": [["Cu", "4a", 0, 0, 0], ["Cu", "4c", 0.25, 0.25, 0.25], ["O", "4e", 0, 0.25, 0.993]], "relaxed_in": "r²SCAN", "starting_structure": "a calculated one from the Open Quantum Materials Database"}, "values": {"mean_charges_e": {"Cu": 0.57, "O": -1.14}, "mean_basin_volumes_Å3": {"Cu": 14.3, "O": 10.5}}, "ground_state": {"method": "r²SCAN", "program": "our DFT code", "energy_above_hull_meV_per_atom": 148, "magnetic_order": "none"}, "notes_on_the_results": {"notes": ["The remaining notes are on the crystal's structure and ground state.", "The crystal's relaxation began in space group Pnma with 12 atoms in the primitive cell, and ended within 0.03 Å of the higher symmetry of space group Imma.", "Another structure of this formula, a measured one (COD 9007497) in space group Pn-3m, lies 122 meV per atom below the crystal."]}, "run_times": {"this_property": ["Our DFT code, r²SCAN single point with Bader charges (6 atoms, 1,152 k-points): 20 s on 4 vCPUs (AMD EPYC)."]}}